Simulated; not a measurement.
{"formula": "Sr2YMoO6", "space_group": "C2/m", "property": "orbital make-up of the electronic states", "method": {"name": "r²SCAN+U (U = 2.7 eV on Mo), with Löwdin's projections of the states", "program": "our DFT code", "known_error": "In our tests on eleven compounds of Cr to Ni, VASP's U, which acts on other orbitals than our DFT code's, gave the d states 1 to 9 points more of the valence edge, in one made the lowest empty state another band's, and moved the d states' centre up by up to 0.4 eV and the anion's p down by up to 0.6 in the five where those were compared, while another choice of orbitals often changes a share by 10 to 60% of itself."}, "notes": ["Our DFT code projects the states on free atoms' orbitals, made orthogonal by Löwdin's method, and our own script averages over energy, so counts and shares are approximate.", "A shell's centre is the mean energy of the middle 80% of its filled states, over all its element's atoms, and its marks are the means around their 10% and 90% points. Its count includes its share of the bonds, so a formally empty shell has one too.", "What a shell has below the lowest energy that is counted, as in the 2s bands of N, O and F, is left out, so its count can be short.", "Energies are from the valence-band top, and states are counted down to −12 eV. A shell may have gaps between its marks, so its centre is a mean and needn't be a level. Weight in a distant band can pull a mark far out, and the centre too.", "The U lowers the filled states of the shell that it acts on and raises the empty ones, so these figures depend on its size.", "The shares of the highest filled and the lowest empty state are means over any states that are degenerate with them. Those within 0.3 eV can differ, since a flatter band nearby can outweigh that state.", "The rest of the states lies in shells that aren't named, such as most elements' outer s, or in no orbital, as between the atoms. Most metals' empty p shells aren't projected on, so their neighbours' counts and shares take in part of that weight.", "The empty d shell of Sr is projected on for the shares, and not for the counts.", "The d shells of Sr and Y are wide enough to take in part of the neighbours' states, so their weight in the filled states can be too high.", "The remaining notes are on the crystal's structure and ground state.", "The gap in r²SCAN+U may be too narrow, but a U on Mo or W can also open a gap in a crystal that is really a metal.", "r²SCAN+U can choose the wrong magnetic order, or give one to a crystal that really has none.", "A U can give moments to a compound with one d electron that really has none, as it does the metal SrVO₃, and VO₂, whose ions really pair."], "caution": "The crystal's structure or ground state is in some doubt; see the notes after the results.", "structure": {"cell": {"a": 9.956, "b": 5.865, "c": 5.883, "beta": 125.62}, "sites": [["Sr", "4i", 0.2477, 0, 0.7316], ["Y", "2a", 0, 0, 0], ["Mo", "2d", 0, 0.5, 0.5], ["O", "4i", 0.2726, 0, 0.1864], ["O", "8j", 0.049, 0.2604, 0.3128]], "relaxed_in": "r²SCAN+U (U = 2.7 eV on Mo)", "starting_structure": "a calculated one, made by putting other elements into a structure from the Materials Project or the Crystallography Open Database and relaxing it with the learned potential PET-OMat"}, "values": {"filled_shells": {"Y 4d": {"electrons_per_atom": 1.3, "centre_eV": -3.89, "lower_mark_eV": -5.6, "upper_mark_eV": -2.3}, "Mo 4d": {"electrons_per_atom": 3.5, "centre_eV": -4.85, "lower_mark_eV": -5.9, "upper_mark_eV": -0.9}, "O 2p": {"electrons_per_atom": 5.0, "centre_eV": -3.35, "lower_mark_eV": -5.4, "upper_mark_eV": -2.0}}, "shares_within_0.3_eV_of_the_valence_band_top_percent": {"Mo 4d": 47, "O 2p": 42, "Sr 4d": 4, "Y 4d": 3, "the rest": 4}, "shares_within_0.3_eV_of_the_conduction_band_bottom_percent": {"Mo 4d": 66, "O 2p": 17, "Y 4d": 10, "Sr 4d": 4, "the rest": 3}, "shares_of_the_highest_filled_state_percent": {"Mo 4d": 47, "O 2p": 44, "Sr 4d": 4, "the rest": 5}, "shares_of_the_lowest_empty_state_percent": {"Mo 4d": 67, "Y 4d": 14, "O 2p": 13, "Sr 4d": 4, "the rest": 2}}, "ground_state": {"method": "r²SCAN+U", "program": "our DFT code", "energy_above_hull_meV_per_atom": 0, "magnetic_order": "antiferromagnetic"}, "notes_on_the_results": {"notes": ["The remaining notes are on the crystal's structure and ground state.", "The electrons with a U may settle in several states, and this is the lowest that a search found in this cell."]}, "run_times": {"this_property": ["Our DFT code, r²SCAN+U single point with density of states, 2 runs (20 atoms, 75 k-points, 700-point k-mesh for the density of states, spin-polarised): 1.9 to 2.5 min each on 16 vCPUs.", "Of these, the runs added for the analysis of the shells (methods run: r²SCAN+U) used 31 vCPU-minutes.", "Of these, the runs added for the analysis of the band edges (methods run: r²SCAN+U) used 41 vCPU-minutes.", "A calculation may also rest on runs that weren't added for it."]}}